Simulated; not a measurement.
{"material": "TiN(001) on HfC(001) (rock salt structure)", "family": "metal films on conducting carbides and nitrides", "design": {"metal": "TiN(001)", "substrate": "HfC(001)"}, "interface": "TiN(001) on HfC(001) (rock salt structure)", "metal_structure": "rock salt", "model": "A clean film on a clean face, at 0 K. It is strained to a common cell with at least six of its atoms to a layer, and never to a smaller one or a multiple of that, even where the two lattices match, so it usually meets the face at many different sites. The work of adhesion is the work to part them, or twice the metal's surface energy if that is less. The contact angle follows from it by the Young–Dupré equation.", "method": "r²SCAN+rVV10 with PAW at 450 eV, in the DFT code. The learned potential PET-MAD searched for the face's reconstruction and the film's placing, and DFT relaxed the lowest that it found, with the ceramic's lower half held and the film's outer layers rigid. There is no dipole correction. Each material's crystal and surface energy, and an insulator's band edges, were calculated once beforehand, and aren't among this design's timed runs.", "check_against_measurements": {"summary": "The work of adhesion was compared with published wetting, mostly read at second hand (Samsonov 1980, Xiao 1996, Nicholas 1998, Frage 2002, and others). Nearly all is of liquid drops, whose works were divided by 0.78, the median ratio of the liquids' measured tensions to the calculated surface energies. Only six pairs on these crystals were scored, too few for a verdict. Changes between Ag, Cu, Co and Ni on TiN were 0.89 J/m² off, against 1.68 for predicting none. The one change of substrate was 2.7 J/m² off, against a single doubtful angle for Co on ZrN, so the least change is supported only for a change of metal. On TiN and TiC, Ag, Cu, Co and Sn came out 0.5 to 1.2 J/m² too high. Pairs that reacted in the laboratory or were disputed were left out, though some are allowed here, such as Co on TiC. The angle was not scored, and the height is unchecked. Those six are all on the rock salt structure. Two that were found later, Cu on Mo₂C and Ag on Ti₂SnC, were missed by 0.1 and 0.2 J/m². The second was calculated to wet fully, so its value is just twice silver's surface energy. The other structures are unchecked, as are films of Sb, Bi and compounds.", "properties": {"work of adhesion": {"bar": "missed, with an error in a change of 1.30 J/m² where at most 0.45 was allowed, on 4 independent changes where 8 were needed", "least_change_taken_as_resolved": "1.5 J/m²"}}}, "warnings": ["The film is perfectly ordered, and none of its elements is let gather at a face. Its contact angle is only formal."], "work_of_adhesion_J_per_m2": 1.44, "work_to_part_J_per_m2": 1.44, "work_to_part_before_sides_relax_J_per_m2": 2.13, "work_to_part_by_PET_MAD_J_per_m2": 0.76, "contact_angle_degrees": 101, "metal_surface_energy_J_per_m2": 1.78, "ceramic_surface_energy_mean_of_both_faces_J_per_m2": 2.18, "first_layer_above_highest_ceramic_atom_angstrom": 2.51, "first_layer_to_nearest_ceramic_atom": {"N–C": {"least_angstrom": 2.83, "mean_angstrom": 2.97}, "N–Hf": {"least_angstrom": 2.78, "mean_angstrom": 3.01}, "Ti–C": {"least_angstrom": 2.12, "mean_angstrom": 2.85}, "Ti–Hf": {"least_angstrom": 3.01, "mean_angstrom": 3.06}}, "in_the_top_angstrom_of_a_cell_of_the_bare_face": "1 C and 1 Hf", "area_angstrom2": 42.9, "film_principal_strains": [-0.0198, -0.0198], "angle_as_laid_between_film_shortest_in_plane_bond_and_face_shortest_repeat_degrees": 18.4, "k_mesh": [4, 4, 1], "structure_relaxed_by_PET_MAD": {"cell_angstrom": [[6.548, 0.0, 0.0], [0.0, 6.548, 0.0], [0.0, 0.0, 27.144]], "elements": ["C", "C", "C", "C", "Hf", "Hf", "Hf", "Hf", "C", "C", "C", "C", "Hf", "Hf", "Hf", "Hf", "C", "C", "C", "C", "Hf", "Hf", "Hf", "Hf", "C", "C", "C", "C", "Hf", "Hf", "Hf", "Hf", "Ti", "Ti", "Ti", "Ti", "Ti", "N", "N", "N", "N", "N", "Ti", "Ti", "Ti", "Ti", "Ti", "N", "N", "N", "N", "N", "Ti", "Ti", "Ti", "Ti", "Ti", "N", "N", "N", "N", "N", "Ti", "Ti", "Ti", "Ti", "Ti", "N", "N", "N", "N", "N"], "positions_angstrom": [[1.637, 1.636, 5.5], [1.637, 4.911, 5.5], [4.911, 1.636, 5.5], [4.911, 4.911, 5.5], [0.0, 0.0, 5.581], [0.0, 3.274, 5.581], [3.274, 0.0, 5.581], [3.274, 3.274, 5.581], [0.0, 0.0, 7.819], [0.0, 3.274, 7.819], [3.274, 0.0, 7.819], [3.274, 3.274, 7.819], [1.637, 1.637, 7.819], [1.637, 4.911, 7.819], [4.911, 1.637, 7.819], [4.911, 4.911, 7.819], [1.641, 1.623, 10.158], [1.65, 4.913, 10.155], [4.9, 1.634, 10.156], [4.908, 4.921, 10.153], [0.006, 0.005, 10.113], [0.002, 3.272, 10.097], [3.278, 0.007, 10.105], [3.27, 3.272, 10.114], [6.559, -0.006, 12.438], [6.54, 3.271, 12.426], [3.293, 0.006, 12.649], [3.258, 3.271, 12.447], [1.586, 1.619, 12.371], [1.657, 4.862, 12.349], [4.898, 1.7, 12.358], [4.971, 4.932, 12.34], [8.628, 9.298, 15.312], [6.018, 7.94, 15.339], [9.897, 6.612, 14.758], [7.245, 11.888, 15.345], [11.227, 10.526, 15.361], [7.978, 7.323, 15.185], [5.292, 5.954, 15.243], [9.233, 11.251, 15.233], [6.643, 9.915, 15.367], [10.601, 8.564, 15.202], [10.567, 8.57, 17.39], [7.977, 7.296, 17.384], [5.299, 5.983, 17.395], [9.256, 11.246, 17.388], [6.646, 9.908, 17.422], [8.618, 9.258, 17.363], [5.99, 7.936, 17.371], [9.912, 6.635, 17.381], [7.291, 11.887, 17.373], [11.216, 10.56, 17.378], [8.606, 9.256, 19.532], [5.987, 7.946, 19.532], [9.916, 6.637, 19.532], [7.296, 11.875, 19.532], [11.225, 10.566, 19.532], [7.951, 7.292, 19.532], [5.332, 5.982, 19.532], [9.261, 11.221, 19.532], [6.642, 9.911, 19.532], [10.57, 8.601, 19.532], [10.57, 8.601, 21.644], [7.951, 7.292, 21.644], [5.332, 5.982, 21.644], [9.261, 11.221, 21.644], [6.641, 9.911, 21.644], [8.606, 9.256, 21.644], [5.987, 7.946, 21.644], [9.916, 6.637, 21.644], [7.296, 11.875, 21.644], [11.225, 10.566, 21.644]]}, "structure_relaxed_by_DFT": {"cell_angstrom": [[6.548, 0.0, 0.0], [0.0, 6.548, 0.0], [0.0, 0.0, 27.144]], "elements": ["C", "C", "C", "C", "Hf", "Hf", "Hf", "Hf", "C", "C", "C", "C", "Hf", "Hf", "Hf", "Hf", "C", "C", "C", "C", "Hf", "Hf", "Hf", "Hf", "C", "C", "C", "C", "Hf", "Hf", "Hf", "Hf", "Ti", "Ti", "Ti", "Ti", "Ti", "N", "N", "N", "N", "N", "Ti", "Ti", "Ti", "Ti", "Ti", "N", "N", "N", "N", "N", "Ti", "Ti", "Ti", "Ti", "Ti", "N", "N", "N", "N", "N", "Ti", "Ti", "Ti", "Ti", "Ti", "N", "N", "N", "N", "N"], "positions_angstrom": [[1.637, 1.636, 5.5], [1.637, 4.911, 5.5], [4.911, 1.636, 5.5], [4.911, 4.911, 5.5], [0.0, 0.0, 5.581], [0.0, 3.274, 5.581], [3.274, 0.0, 5.581], [3.274, 3.274, 5.581], [0.0, 0.0, 7.819], [0.0, 3.274, 7.819], [3.274, 0.0, 7.819], [3.274, 3.274, 7.819], [1.637, 1.637, 7.819], [1.637, 4.911, 7.819], [4.911, 1.637, 7.819], [4.911, 4.911, 7.819], [1.639, 1.63, 10.139], [1.647, 4.914, 10.139], [4.903, 1.639, 10.139], [4.912, 4.923, 10.138], [0.005, 0.005, 10.104], [0.001, 3.272, 10.095], [3.275, 0.006, 10.11], [3.272, 3.272, 10.104], [6.563, -0.005, 12.476], [6.542, 3.275, 12.412], [3.294, 0.007, 12.57], [3.263, 3.278, 12.476], [1.575, 1.596, 12.384], [1.683, 4.855, 12.358], [4.869, 1.714, 12.371], [4.978, 4.961, 12.348], [8.638, 9.294, 15.134], [6.022, 7.917, 15.157], [9.891, 6.603, 14.69], [7.227, 11.9, 15.153], [11.203, 10.5, 15.174], [7.977, 7.326, 15.038], [5.278, 5.932, 15.087], [9.213, 11.243, 15.074], [6.635, 9.905, 15.242], [10.606, 8.543, 15.052], [10.562, 8.559, 17.207], [7.972, 7.287, 17.204], [5.293, 5.97, 17.213], [9.245, 11.238, 17.209], [6.64, 9.901, 17.244], [8.607, 9.258, 17.224], [5.99, 7.93, 17.226], [9.904, 6.626, 17.229], [7.275, 11.875, 17.227], [11.21, 10.543, 17.23], [8.598, 9.247, 19.377], [5.978, 7.938, 19.377], [9.907, 6.628, 19.377], [7.288, 11.866, 19.377], [11.217, 10.557, 19.377], [7.943, 7.283, 19.377], [5.324, 5.973, 19.377], [9.252, 11.212, 19.377], [6.633, 9.902, 19.377], [10.562, 8.592, 19.377], [10.562, 8.592, 21.49], [7.943, 7.283, 21.49], [5.324, 5.973, 21.49], [9.252, 11.212, 21.49], [6.633, 9.902, 21.49], [8.598, 9.247, 21.49], [5.978, 7.938, 21.49], [9.907, 6.628, 21.49], [7.288, 11.866, 21.49], [11.217, 10.557, 21.49]]}, "run_times": ["search of a film's placings with PET-MAD (72 atoms): 44 s on 16 vCPUs (Intel Xeon).", "r²SCAN+rVV10 relaxation of a slab, 5 runs (32 to 72 atoms): 30 to 156 s each on 16 vCPUs (AMD EPYC, Intel Xeon)."]}